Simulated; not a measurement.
{"formula": "SrGeMoO5", "space_group": "C2/c", "property": "refractive index and optical absorption", "method": {"name": "r²SCAN+U by independent particles, moved to HSE06's gap, without excitons, local fields, phonons or spin–orbit coupling", "program": "dft", "known_error": "We have no test on magnets, and in our tests on 54 other crystals with direct gaps over 1.2 eV, it missed the refractive index measured below the gap by 3% on average."}, "notes": ["Those differ slightly, which adds to the error of any difference between the runs, and can by itself fail a check.", "In a magnet one shift for all transitions is crude, and those within an ion's own shell, which colour many such crystals, are missing.", "The onsets share the error of HSE06's gap. In our one test on a magnet of a 4d or 5d metal HSE06's gap was about 2 eV wider than the measured one, and in 44 magnetic insulators of 3d metals it missed by 0.7 eV on average.", "The remaining notes are on the crystal's structure and ground state.", "The gap in r²SCAN+U may be too narrow, but a U on Mo or W can also open a gap in a crystal that is really a metal.", "r²SCAN+U can choose the wrong magnetic order, or give one to a crystal that really has none."], "caution": "Some of these results are doubtful; see the notes after them.", "structure": {"cell": {"a": 6.908, "b": 9.26, "c": 7.365, "beta": 114.06}, "sites": [["Sr", "4e", 0, 0.3316, 0.25], ["Ge", "4e", 0, 0.6861, 0.25], ["Mo", "4a", 0, 0, 0], ["O", "4e", 0, 0.0599, 0.25], ["O", "8f", 0.1027, 0.2111, 0.609], ["O", "8f", 0.188, 0.4335, 0.9153]], "relaxed_in": "r²SCAN+U (U = 2.7 eV on Mo)", "starting_structure": "a calculated one from the Alexandria database"}, "values": {"refractive_index_at_long_wavelengths": 2.4, "electronic_permittivity": 6.11, "refractive_index_at_589_nm": 1.57, "refractive_index_at_589_nm_by_polarisation": {"along c": 0.69, "perpendicular to the bc plane": 2.0, "along b": 2.01}, "birefringence_at_long_wavelengths": 1.307, "birefringence_at_589_nm": 1.321, "abbe_number": null, "onset_of_direct_absorption_at_1_per_μm_eV": 1.29, "onset_above_band_gap_eV": 0.02, "onset_of_direct_absorption_at_10_per_μm_eV": 1.29, "direct_absorption_at_589_nm_per_μm": 9.6, "efficiency_of_an_ideal_solar_cell_0.5_μm_thick_by_direct_absorption_percent": 30.7}, "ground_state": {"method": "r²SCAN+U", "program": "dft", "energy_above_hull_meV_per_atom": 0, "magnetic_order": "antiferromagnetic"}, "notes_on_the_results": {"notes": ["Every transition is moved up by 0.23 eV, which makes the least direct gap 1.29 eV, as in HSE06. That is also its band gap, to within 0.02 eV.", "The transition across r²SCAN+U's least direct gap is allowed: its Kane energy 2|p|²/m is 1.33 eV, as a mean over polarisations.", "Some polarisation reaches 1 per μm at 1.29 eV, and each has done so by 3.38 eV. But they don't all reach it at once until 3.66 eV.", "Up to 8 eV, the mean ε₂, smoothed by 0.1 eV, has peaks of 13 at 1.4 eV, 1.4 at 4.3 eV and 3.9 at 6.9 eV.", "Light of 589 nm lies above the direct gap, so the index there is the real part of a complex one, which we haven't tested and which can change fast with the wavelength. The mean index rises by 0.0964 from 656 to 486 nm, for an Abbe number of 5.9, which doesn't count, since the crystal absorbs at or near those wavelengths.", "The mean indices, the absorption, its onsets and the efficiency are from n and k averaged over the three principal polarisations, whose permittivities are the eigenvalues of the complex tensor. The electronic permittivity is the mean of those eigenvalues in the static limit, and so needn't be the mean index squared. At 589 nm the three polarisations have indices of 0.69, 2.00 and 2.01, and coefficients 4πk/λ of 28, 0.09 and 0.30 per μm. The onsets that are given for single polarisations are for linear ones, which needn't be these. Where the polarisations differ much, a real film or powder can be far from their mean, depending on its grains' size and orientation. Strong transitions at lower photon energies push at least one polarisation's ε₁ near or below zero there. Local fields and those transitions' lifetimes would move and weaken that resonance, so the values at this wavelength are only rough.", "Sunlight (AM1.5G) offers 36.6 mA/cm² above the band gap of 1.27 eV, of which a film 500 nm thick on a mirror, with no reflection at its front, absorbs 34.1. With only the radiative loss of a perfect absorber with that gap, a film's efficiency would be 30.7%.", "HSE06 can hold up moments and open a false gap in a compound of a 4d or 5d metal that is really a metal, as many ruthenates and molybdates are."]}, "run_times": {"this_property": ["HSE06 single point with band energies (32 atoms, 3×3×3 k-mesh, bands at 10 k-points, spin-polarised): 2.6 min on 16 vCPUs (AMD EPYC).", "PBEsol+U single point, 2 runs (32 atoms, 8 k-points, spin-polarised): 15 to 16 s each on 4 vCPUs (AMD EPYC).", "PBEsol+U search for the lowest filling of the orbitals (32 atoms, 8 k-points, spin-polarised, light settings): 2.0 min on 4 vCPUs (AMD EPYC).", "HSE06 single point with band energies (32 atoms, 3×3×3 k-mesh, bands at 10 k-points, spin-polarised): 8.9 min on 32 vCPUs (AMD EPYC).", "r²SCAN+U single point with independent-particle optics, 2 runs (32 atoms, 96 k-points, spin-polarised): 54 s (1 k-point for the optics, 81 empty bands) and 3.4 h (134 empty bands, k·p interpolation between the k-points) on 16 vCPUs (AMD EPYC).", "Together these used 60 vCPU-hours."]}}